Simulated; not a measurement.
{"formula": "Fe14GaGe", "space_group": "Cmmm", "property": "surface energy and work function", "of": {"face": "(1 1 0)", "terminations": ["Fe3Ga, with 4 Fe at 1.20 Å beneath it as cut", "4 Fe, with Fe3Ge at 1.20 Å beneath it as cut"]}, "method": {"name": "r²SCAN on a slab", "program": "dft", "known_error": "In our r²SCAN tests on four faces of Fe and Ni, work functions were 0.25 to 1.0 eV too low, and Fe's mean surface energy matched measurement; other magnets' are untested."}, "notes": ["The slab was started in the crystal's magnetic order, and no other was tried at the face.", "The surface stress is rough: in our test on one face of a metal, it went from 0.8 to 1.9 N/m with the mesh and the thickness.", "The moments are sizes, for each element's outermost atoms, however deep those lie. Each is within a sphere whose radius is about 0.4 of its atom's shortest bond, so a change in that bond at the face changes the value by that alone.", "The cut breaks 45.1 Fe–Fe (2.47 to 2.85 Å), 12.5 Fe–Ga (2.50 to 2.80 Å) and 2.5 Fe–Ge (2.50 Å) bonds per nm², for the two new faces together.", "The slab's two sides differ, so its energy and stress are their means, and any pair of numbers is in the order of the terminations.", "The slab is bare and stoichiometric. A learned potential (PET-OMat) chose its cut and starting positions, from which r²SCAN relaxed it, with its middle held. A reconstruction may have been missed, and no other thickness was tried.", "The remaining notes are on the crystal's structure and ground state.", "r²SCAN puts the magnetic metals Cr, Fe and Co too low in energy beside many of their compounds, so one that has been made can seem unstable, most of all where that element is among its competing phases.", "r²SCAN can give a metal moments that are too large, or that the real one lacks, and can choose the wrong order."], "values": {"mean_surface_energy_J_per_m2": 2.35, "work_function_eV": [4.22, 3.92], "mean_tensile_surface_stress_averaged_over_directions_N_per_m": 1.7, "outer_atoms_move_out_from_slab_middle_A": [{"Fe": -0.09, "Ga": 0.14}, {"Fe": -0.11}], "moment_within_spheres_of_topmost_atoms_μB": [{"Fe": 2.97}, {"Fe": 2.96}], "their_moment_within_spheres_in_the_crystal_μB": [{"Fe": 2.72}, {"Fe": 2.75}]}, "structure": {"cell": {"a": 5.994, "b": 8.007, "c": 7.979}, "sites": [["Fe", "2a", 0, 0, 0], ["Fe", "2b", 0.5, 0, 0], ["Fe", "4e", 0.25, 0.25, 0], ["Fe", "4f", 0.25, 0.25, 0.5], ["Fe", "8n", 0, 0.2503, 0.2537], ["Fe", "8o", 0.2498, 0, 0.2452], ["Ga", "2c", 0.5, 0, 0.5], ["Ge", "2d", 0, 0, 0.5]], "relaxed_in": "r²SCAN", "starting_structure": "a calculated one from the Alexandria database", "slab": {"atoms": 48, "thickness_A": 14.4, "surface_cell": {"a": 5.0, "b": 7.98, "gamma": 90.0}}}, "ground_state": {"method": "r²SCAN", "program": "dft", "energy_above_hull_meV_per_atom": 28, "magnetic_order": "ferromagnetic"}, "notes_on_the_results": {"notes": ["Another cut of this face gives 2.27 J/m², as the mean of its two sides."]}, "run_times": {"this_property": ["The learned potential PET-OMat, first guess at the structure, which DFT may not use (16 atoms): 8 s on 4 vCPUs (AMD EPYC).", "The learned potential PET-OMat, screening and relaxations of candidate slabs, 3 runs (at most 96 atoms): from 44 s (1 face) to 1.8 min (12 faces) on 16 vCPUs, summing to 3.3 min.", "r²SCAN relaxation in a fixed cell, 4 runs (spin-polarised, cell with vacuum): from 1.8 min (32 atoms, 64 k-points, 5 steps) to 5.9 min (48 atoms, 40 k-points, 6 steps) on 16 vCPUs (AMD EPYC), summing to 16 min.", "r²SCAN single point, 7 runs (spin-polarised): from 46 s (16 atoms, 1,089 k-points) to 5.5 min (48 atoms, 66 k-points, cell with vacuum) on 16 vCPUs, summing to 23 min.", "Together these used 11 vCPU-hours.", "These runs were for 4 cuts of its faces together."]}}